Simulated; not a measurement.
{"formula": "LaMnAgGe2", "space_group": "I-4m2", "property": "magnetocrystalline anisotropy and orbital moments", "method": {"name": "r²SCAN with spin–orbit coupling, in the projected form, by second variation, summed by tetrahedra", "program": "dft", "known_error": "On 20 ferromagnetic metals in our tests, given their measured structures and orders, it had the measured easy direction for 16 and the anisotropy constant within a factor of two for 10, but another order can reverse its sign. r²SCAN has no unique form for spins that can tilt. On 60 random magnets with small cells, in the DFT code but with smearing, older PAW data and coarser k-meshes, the spin–orbit part in its multicollinear form, which we trust less, differed from the projected form's by a median of 21%, and had the other sign for 6. In the projected form, second variation came within 10% of self-consistent runs for 56 of the 58 of those that had both."}, "notes": ["The anisotropy is for 0 K, and includes the dipolar energy. We haven't tested the orbital moments against measurements.", "The remaining notes are on the crystal's structure and ground state.", "r²SCAN can give a metal moments that are too large, or that the real one lacks, and can choose the wrong order."], "structure": {"cell": {"a": 4.322, "c": 10.936}, "sites": [["La", "2a", 0, 0, 0], ["Mn", "2c", 0, 0.5, 0.25], ["Ag", "2d", 0, 0.5, 0.75], ["Ge", "4e", 0, 0, 0.3847]], "relaxed_in": "r²SCAN", "starting_structure": "a calculated one from the Open Quantum Materials Database"}, "values": {"anisotropy_constant_MJ_per_m3": -0.5, "anisotropy_energy_meV_per_magnetic_atom": -0.32, "easy_plane_at_right_angles_to": "c", "direction_is_clear_of_the_k_point_error": true, "field_that_turns_it_out_of_the_plane_T": 2.7, "spin_magnetisation_T": 0.47, "orbital_moments_μB": {"spins along c": {"Mn": 0.009, "Ag": 0.005}, "spins along a": {"Mn": 0.009, "Ag": 0.003}}}, "ground_state": {"method": "r²SCAN", "program": "dft", "energy_above_hull_meV_per_atom": 26, "magnetic_order": "ferromagnetic"}, "notes_on_the_results": {"notes": ["Spin–orbit coupling is added to the collinear state by second variation. In r²SCAN the spin moments within atomic spheres are Mn 3.92, Ge −0.05 μB.", "The spins lie in the plane at right angles to c. Along c they cost 0.321 meV per magnetic atom more, so K = −0.50 MJ/m³, to within about 0.04 from the k-points and how they are summed.", "In meV per magnetic atom, the energy along a less that along c is made of −0.275 from spin–orbit coupling in second variation with smearing, −0.027 from removing the smearing and −0.019 from the dipolar fields between the atoms (without a sample's shape). Half the change in each element's spin–orbit energy is La −0.074, Mn −0.059, Ag −0.115, Ge −0.020. That splits what two elements cause together equally between them, and would add up to the first part if second order were exact.", "Orbital moments are means over a site's atoms, projected on orthogonalised (Löwdin) atomic orbitals, in second variation, and positive where parallel to the atom's spin.", "As a magnet it has no easy axis, and so no magnetic hardness.", "The dipolar part is summed over the spin density of the run without spin–orbit coupling. It leaves out each atom's field on itself, taking an atom to be all the points that lie nearest to it. With touching spheres as the atoms, it would be −0.018 meV per magnetic atom, in place of −0.019.", "In its projected form, r²SCAN sees the spin density only along the direction that is being tested, so a tilt of the spins away from that direction has no exchange field.", "The finest k-mesh has 3,456 points. The directions' energies are summed on it by tetrahedra, which have no smearing but converge more slowly with the k-mesh. The density, the spin and orbital moments and the elements' shares have a Gaussian smearing of 0.1 eV. The PAW data and the cutoff, of 528 eV, are the defaults of the DFT code."]}, "run_times": {"this_property": ["r²SCAN single point (5 atoms, 432 k-points, spin-polarised): 24 s on 4 vCPUs (Intel Xeon).", "NumPy and SciPy, dipolar sum over the spin density: 4 s on 4 vCPUs (Intel Xeon).", "r²SCAN single point with force-theorem magnetic anisotropy, continued from the converged state (5 atoms, 432 k-points, 3,456-point k-mesh for the non-self-consistent bands, spin-polarised): 2.8 min on 4 vCPUs (Intel Xeon).", "Together these used 13 vCPU-minutes."]}}